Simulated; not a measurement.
{"formula": "LiLaBe2H8", "space_group": "P-3", "property": "refractive index and optical absorption", "method": {"name": "r²SCAN by independent particles, moved to HSE06's gap, without excitons, local fields, phonons or spin–orbit coupling", "program": "dft", "known_error": "In our tests on 54 crystals with direct gaps over 1.2 eV, it missed the refractive index measured below the gap by 3% on average, while Abbe numbers were about a quarter too high, and absorption near the edge was often only half the measured."}, "notes": ["r²SCAN misplaces the f levels of La, so the transitions from or to them are unreliable.", "The remaining notes are on the crystal's structure and ground state.", "The gap in r²SCAN is typically 20 to 30% too narrow, by our tests."], "values": {"refractive_index_at_long_wavelengths": 1.95, "electronic_permittivity": 3.81, "refractive_index_at_589_nm": 2.02, "refractive_index_at_589_nm_by_polarisation": {"across c": 2.02, "along c": 2.01}, "birefringence_at_long_wavelengths": 0.004, "birefringence_at_589_nm": 0.014, "abbe_number": 20, "onset_of_direct_absorption_at_1_per_μm_eV": 4.36, "onset_above_band_gap_eV": 0.08, "onset_of_direct_absorption_at_10_per_μm_eV": 4.57, "direct_absorption_at_589_nm_per_μm": 0, "efficiency_of_an_ideal_solar_cell_0.5_μm_thick_by_direct_absorption_percent": 0.0}, "structure": {"cell": {"a": 4.499, "c": 6.676}, "sites": [["Li", "1a", 0, 0, 0], ["La", "1b", 0, 0, 0.5], ["Be", "2d", "1/3", "2/3", 0.2487], ["H", "2d", "1/3", "2/3", 0.4735], ["H", "6g", 0.0675, 0.3316, 0.2045]], "relaxed_in": "r²SCAN", "starting_structure": "a calculated one from the Alexandria database"}, "ground_state": {"method": "r²SCAN", "program": "dft", "energy_above_hull_meV_per_atom": 0, "magnetic_order": "none"}, "notes_on_the_results": {"notes": ["Every transition is moved up by 0.57 eV, which makes the least direct gap 4.36 eV, as in HSE06. The band gap in HSE06 is 4.27 eV, and without phonons nothing is absorbed between the two.", "The transition across r²SCAN's least direct gap, at A, is allowed: its Kane energy 2|p|²/m is 1.20 eV, as a mean over polarisations (1.4 across c and 0.81 along c). Several states lie at each end, and the Kane energy is summed over those at one end.", "The polarisations' onsets lie close together: their spread, from where one reaches 1 per μm to where all do, is 0.01 eV.", "Up to 11 eV, the mean ε₂, smoothed by 0.1 eV, has peaks of 5.0 at 5.5 eV, 5.1 at 7.7 eV and 3.8 at 10.1 eV.", "The onsets share the error of HSE06's gap. In our tests on crystals other than halides to which it gave 4 to 6 eV, HSE06 missed 14 measured band gaps by 0.4 eV on average, nearly always too narrow, and 28 edges of absorption by as much, either way."]}, "run_times": {"this_property": ["HSE06 single point with band energies (12 atoms, 48 k-points, bands at 5 k-points): 5 s on 16 vCPUs (AMD EPYC).", "r²SCAN single point with independent-particle optics (12 atoms, 192 k-points, 55 bands, k·p interpolation between the k-points): 34 s on 4 vCPUs (Intel Xeon).", "r²SCAN single point with independent-particle optics (12 atoms, 192 k-points, 1 k-point for the optics, 31 empty bands): 10 s on 4 vCPUs (Intel Xeon).", "Together these used 4.3 vCPU-minutes."]}}